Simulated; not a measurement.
{"formula": "Ti3TaIn2", "space_group": "P4/mmm", "property": "plasma frequency and Fermi velocity", "method": {"name": "r²SCAN", "program": "The DFT code and BoltzTraP2 26.3.1", "known_error": "In our tests on 28 metals, its plasma frequencies missed the measured ones by 13% in the median and were mostly too high, most of all in the magnets Fe and FeSn, at 1.7 and 2.6 times the measured."}, "notes": ["BoltzTraP2 interpolated the bands from 244 irreducible k-points. The sums over the Fermi surface are at 300 K, without spin–orbit coupling. The plasma frequency is Drude's, unscreened. All electrons are taken to have one mean free path λ, which isn't calculated. Correlations that make electrons heavier are left out.", "These are the figures of the magnetic order that is given, and can change much with that order."], "caution": "The crystal's structure or ground state is in some doubt; see the notes after the results.", "structure": {"cell": {"a": 3.312, "c": 10.168}, "sites": [["Ti", "1a", 0, 0, 0], ["Ti", "2g", 0, 0, 0.3512], ["Ta", "1d", 0.5, 0.5, 0.5], ["In", "2h", 0.5, 0.5, 0.1777]], "relaxed_in": "r²SCAN", "starting_structure": "a calculated one from the Alexandria database"}, "values": {"plasma_frequency_eV": 2.77, "rms_fermi_velocity_1e5_m_per_s": 3.79, "resistivity_times_mean_free_path_1e-16_ohm_m2": 26.0, "lowest_plasma_frequency_eV": 0.89, "highest_plasma_frequency_eV": 3.33, "resistivity_times_mean_free_path_along_best_axis_1e-16_ohm_m2": 18.2, "resistivity_times_mean_free_path_along_worst_axis_1e-16_ohm_m2": 185}, "ground_state": {"method": "r²SCAN", "program": "dft", "energy_above_hull_meV_per_atom": 14, "magnetic_order": "antiferromagnetic"}, "notes_on_the_results": {"notes": ["The plasma frequency is 3.33 eV in the ab plane and 0.89 along c, with a root mean square of 2.77. On their own k-mesh, these sums have 0.38 states per eV and atom at the Fermi level.", "The resistivity times λ is 18.2 × 10⁻¹⁶ Ω m² in the ab plane and 185 along c, with a harmonic mean of 26.0.", "The remaining notes are on the crystal's structure and ground state.", "Only some starts reach its moments, and DFT often gives such a metal moments that the real one lacks, so this one's may not be real."]}, "run_times": {"this_property": ["r²SCAN single point with band energies, 5 runs (12 atoms, 512 k-points, spin-polarised): from 25 s (bands at 46 k-points) to 60 s (bands at 320 k-points) on 16 vCPUs (AMD EPYC), summing to 3.7 min.", "BoltzTraP2, band interpolation and Boltzmann transport, 3 runs (12 atoms, 18 bands): from 5 s (46 irreducible k-points) to 7 s (244 irreducible k-points) on 4 vCPUs (AMD EPYC), summing to 17 s.", "Together these used 60 vCPU-minutes."]}}